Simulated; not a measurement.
{"formula": "Y6Ru5Ag", "space_group": "Immm", "property": "electric field gradients and quadrupole couplings", "method": {"name": "r²SCAN", "program": "dft", "known_error": "In our tests on 74 crystals, 83 quadrupole couplings of various elements lay typically 10% from the measured ones, and within 25% four times in five, though small ones can be far off."}, "notes": ["The gradients are for atoms at rest. Vzz is the tensor's principal value of largest size. A coupling is the size of eQVzz/h, for the isotope's tabulated quadrupole moment Q (Stone, IAEA, INDC(NDS)-0833, 2021). A site's number counts its element's sites in the structure's order."], "caution": "Some of these results are doubtful; see the notes after them.", "values": {"sites": {"Y1": {"Vzz_1e21_V_per_m2": 1.77, "asymmetry": 0.65}, "Y2": {"Vzz_1e21_V_per_m2": 1.66, "asymmetry": 0.08}, "Ru1": {"Vzz_1e21_V_per_m2": 5.77, "asymmetry": 0.24, "Vzz_axis": "along b", "isotope": "101Ru", "quadrupole_coupling_size_MHz": 64.2, "highest_NQR_line_MHz": 19.0}, "Ru2": {"Vzz_1e21_V_per_m2": 0.73, "asymmetry": 0.07, "Vzz_axis": "along c", "isotope": "101Ru", "quadrupole_coupling_size_MHz": 8.12, "highest_NQR_line_MHz": 2.43}, "Ru3": {"Vzz_1e21_V_per_m2": -2.26, "asymmetry": 0.87, "Vzz_axis": "along b", "isotope": "101Ru", "quadrupole_coupling_size_MHz": 25.1, "highest_NQR_line_MHz": 6.79}, "Ag": {"Vzz_1e21_V_per_m2": 2.82, "asymmetry": 0.07}}}, "structure": {"cell": {"a": 4.85, "b": 6.883, "c": 14.465}, "sites": [["Y", "4g", 0, 0.2386, 0], ["Y", "8l", 0, 0.256, 0.3291], ["Ru", "2b", 0, 0.5, 0.5], ["Ru", "4i", 0, 0, 0.1661], ["Ru", "4j", 0.5, 0, 0.3348], ["Ag", "2c", 0.5, 0.5, 0]], "relaxed_in": "r²SCAN", "starting_structure": "a guess, made by putting other elements into another crystal's structure, and relaxing or resizing it with learned potentials"}, "ground_state": {"method": "r²SCAN", "program": "dft", "energy_above_hull_meV_per_atom": 21, "magnetic_order": "none"}, "notes_on_the_results": {"notes": ["At Ru2, a coarser mesh of k-points changes the gradient by 21%.", "At Ru3, a coarser mesh of k-points changes the gradient by 8%.", "By Löwdin's projections, Ru1's d orbitals hold 7.60 electrons, and dxy + dx²−y² − (dxz + dyz)/2 − dz² is −0.07, with z along the axis of Vzz; Ru2's d orbitals hold 7.55 electrons, and dxy + dx²−y² − (dxz + dyz)/2 − dz² is +0.01, with z along the axis of Vzz; Ru3's d orbitals hold 7.61 electrons, and dxy + dx²−y² − (dxz + dyz)/2 − dz² is +0.02, with z along the axis of Vzz. These counts move charge from anions to cations, so they compare only between sites with like neighbours, and to about 0.03 electron. A positive imbalance makes Vzz more positive, but uneven p orbitals, which aren't counted, often outweigh it.", "At Y1, Y2 and Ag, a coarser mesh of k-points may change the gradient by up to a quarter, or by 0.04 × 10²¹ V/m² where it is small.", "Where the asymmetry is near 1, Vzz's sign and axis say little."]}, "run_times": {"this_property": ["r²SCAN single point with electric field gradients, 2 runs (12 atoms): 13 s (432 k-points) and 21 s (960 k-points) on 16 vCPUs (AMD EPYC).", "r²SCAN single point (12 atoms, 432 k-points): 16 s on 16 vCPUs (AMD EPYC).", "Together these used 13 vCPU-minutes."]}}